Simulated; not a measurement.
{"formula": "La2Ge2Te", "space_group": "R-3m", "property": "electric field gradients and quadrupole couplings", "method": {"name": "r²SCAN+rVV10", "program": "dft", "known_error": "In our tests on 74 crystals, 83 quadrupole couplings of various elements lay typically 10% from the measured ones, and within 25% four times in five, though small ones can be far off."}, "notes": ["The gradients are for atoms at rest. Vzz is the tensor's principal value of largest size. A coupling is the size of eQVzz/h, for the isotope's tabulated quadrupole moment Q (Stone, IAEA, INDC(NDS)-0833, 2021).", "Spin–orbit coupling is left out, which can move the gradients at and beside Te. In our tests it moved some heavy elements' by next to nothing, and Bi's in Bi₂Se₃ by over half."], "caution": "Some of these results are doubtful; see the notes after them.", "values": {"sites": {"La": {"Vzz_1e21_V_per_m2": -1.41, "asymmetry": 0.05, "Vzz_axis": "along c", "isotope": "139La", "quadrupole_coupling_size_MHz": 7.02, "highest_NQR_line_MHz": 1.5}, "Ge": {"Vzz_1e21_V_per_m2": -11.2, "asymmetry": 0.01, "isotope": "73Ge", "quadrupole_coupling_size_MHz": 53.0, "highest_NQR_line_MHz": 8.84}, "Te": {"Vzz_1e21_V_per_m2": 1.15, "asymmetry": 0.06}}}, "structure": {"cell": {"a": 4.412, "c": 24.803}, "sites": [["La", "6c", 0, 0, 0.4178], ["Ge", "6c", 0, 0, 0.1716], ["Te", "3a", 0, 0, 0]], "relaxed_in": "r²SCAN+rVV10", "starting_structure": "a calculated one from the Alexandria database"}, "ground_state": {"method": "r²SCAN+rVV10", "program": "dft", "energy_above_hull_meV_per_atom": 0, "magnetic_order": "none"}, "notes_on_the_results": {"notes": ["At Ge and Te, a coarser mesh of k-points may change the gradient by up to a quarter, or by 0.04 × 10²¹ V/m² where it is small.", "The remaining notes are on the crystal's structure and ground state.", "The crystal's relaxation began in space group C2/m with 5 atoms in the primitive cell, and ended within 0.03 Å of the higher symmetry of space group R-3m."]}, "run_times": {"this_property": ["r²SCAN+rVV10 single point with electric field gradients, 2 runs (5 atoms): 16 s (3,249 k-points) and 18 s (1,575 k-points) on 16 vCPUs (AMD EPYC)."]}}